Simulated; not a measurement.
{"step": "CH2OH* → HCHO* + H*", "face": "RuAl(100)", "about": "Part of a network of reactions for the thermal atomic layer deposition of RuAl on itself. The slab was cut from the crystal at rev-vdW-DF2's lattice (a = 2.993 Å), and is 8.8 Å thick, with its lowest 57% of atoms held and Al outermost. In rev-vdW-DF2 it had the lowest surface energy of 8 endings of 5 low-index faces that aren't polar, each in its smallest cell, at chemical potentials midway between those of the film's equilibria with its two neighbouring solids. In rev-vdW-DF2's tests of this slab with Cl, CO and an adatom, a finer k-mesh than the energies' moved an energy of adsorption by up to 0.02 eV (0.9%), a wider cell (where the site was the same) by 0.02 eV (0.9%), and more held layers by 0.02 eV (1.2%), where the percentages are of those energies' mean size.", "method": "Plane-wave PAW DFT in our DFT code. rev-vdW-DF2 made the structures and vibrations, from starts that learned potentials proposed, and r²SCAN+rVV10, optB88-vdW and RPBE are single points on those structures. optB88-vdW is close kin to rev-vdW-DF2, so their agreement shows little, and RPBE has no dispersion, so it binds large fragments too weakly. A star marks what is adsorbed. Each fragment is alone in its cell on a clean face, where a film that grows is crowded and rough. Energies are electronic, with no zero-point energy unless they say so. The slab is Al48Ru36, with its lowest 48 atoms held, in a cell of 1.07 nm² by 25 Å, with a dipole correction. Its k-mesh is 2×2 shifted for structures and 3×3 for energies, which are extrapolated from a Gaussian smearing of 0.2 eV. Each energy had a search for lower electronic states. rev-vdW-DF2's also tested for a magnet, and the other methods have spin only where it found one. Wavenumbers are with the slab held still, so by the reduced mass the stretch of a bond to one of its atoms is too low, by up to about half where that atom is much the lighter. Reactants and products are each at their lowest found, and apart, from runs that aren't among those timed here. Atoms count as bonded within 1.22 times the sum of their covalent radii plus 0.1 Å, and hollows of different stacking aren't told apart.", "search": "The learned potential PET-MAD began 18 scans and 40 guesses with the bonds half made, and refined the lowest, which it also tried at 24 other places. Another learned potential climbed from 32 copies of the lowest tops. DFT tried 1 of the lowest paths, and a lower one may exist. Moves between sites and conformers are taken to be faster than the step. One calculator jumped between all these structures, which is the likely cause of any warning on its trajectory's energy.", "known_errors": ["Against 15 barriers of small molecules on Ru, Rh, Ir and NiAl, derived from measurements (three are those of functionals that match molecular beams, one of them RPBE), the mean absolute error was 0.41 eV (46% of the mean size) in rev-vdW-DF2, 0.50 (55%) in r²SCAN+rVV10, 0.35 (39%) in optB88-vdW and 0.16 (18%) in RPBE. On average rev-vdW-DF2 put the 7 from the gas 0.56 eV (77%) too low, the 5 splittings on the surface 0.29 eV (31%) too low and the 3 recombinations 0.28 eV (22%) too high. In rev-vdW-DF2, 29 differences between them of over 0.2 eV (0.87 on average) were 58% off, and 86% had the right sign. So rev-vdW-DF2 missed our pass mark (0.2 eV and 25%, with differences under 50% off and 85% right in sign). RPBE met it. Trends between faces are barely tested. No measured case had a halogen, a precursor or a large ligand, or was on Mo or a silicide.", "A random 162 steps were searched again on PET-MAD alone, about three times as hard and from another seed. In rev-vdW-DF2 its top was over 0.1 eV lower (about 14% of a typical barrier) in 24, and that much higher in 11. Only 10 of the lower ones were converged saddles that lead to the products, and those were at most 0.5 eV lower.", "As a test of the program alone, VASP made r²SCAN+rVV10 single points on the same structures for 1099 steps of smaller fragments without spin. Its barriers differed from our DFT code's by a mean 0.004 eV (0.6% of their mean size), and by at most 0.03."], "outcome": "The top is a saddle that was converged on DFT's forces, with a negative curvature along its mode. DFT relaxations from its two sides gave the structures before and after it. Those could stop at 0.05 eV/Å, so either may be a shelf and no true minimum.", "top_above_the_reactants_eV": {"rev-vdW-DF2": 0.53, "r²SCAN+rVV10": 0.59, "optB88-vdW": 0.57, "RPBE": 0.6, "range": "0.07 eV, 12% of their mean size (0.06 eV without RPBE)"}, "reaction_energy_eV": {"rev-vdW-DF2": -0.28, "r²SCAN+rVV10": -0.01, "optB88-vdW": -0.41, "RPBE": -0.34, "range": "0.40 eV, 154% of their mean size (0.40 eV without RPBE)", "signs": "too near zero to tell"}, "rates": {"about": "By transition-state theory, at kT/h over the highest in free energy of the top and the two sides, with no tunnelling, diffusion or count of equivalent paths. Where two fragments meet, a constant is per site, and is to be multiplied by both coverages. The adsorbate's atoms vibrate harmonically on a rigid slab, with imaginary modes and those under 50 cm⁻¹ raised to that, which understates the entropy of what is loosely bound.", "°C": [200, 300, 400], "forward": {"rev-vdW-DF2_zero_point_change_to_the_top_eV": -0.15, "rev-vdW-DF2_prefactor_over_the_top_at_300_°C_per_s": "2.5e+12", "log10_rate_constant_per_s": {"rev-vdW-DF2": [8.4, 9.1, 9.6], "r²SCAN+rVV10": [7.7, 8.5, 9.1], "optB88-vdW": [8.0, 8.8, 9.3], "RPBE": [7.6, 8.5, 9.1], "range": [0.8, 0.6, 0.5], "range_without_RPBE": [0.7, 0.6, 0.5]}}, "backward": {"rev-vdW-DF2_zero_point_change_to_the_top_eV": -0.01, "rev-vdW-DF2_prefactor_over_the_top_at_300_°C_per_s": "2.4e+12", "log10_rate_constant_per_s": {"rev-vdW-DF2": [3.9, 5.4, 6.4], "r²SCAN+rVV10": [6.1, 7.2, 8.0], "optB88-vdW": [2.0, 3.8, 5.1], "RPBE": [2.5, 4.2, 5.4], "range": [4.1, 3.4, 2.9], "range_without_RPBE": [4.1, 3.4, 2.9]}}}, "in_rev-vdW-DF2": {"apart": {"CH2OH*": "C to 1 Al; O to 1 Al", "HCHO*": "C to 1 Al; O to 1 Al", "H*": "H to 1 Al"}, "along_the_path": {"before": {"eV_against_the_top_on_the_structures_mesh": -0.52, "parting_O4–H5_Å": 0.97, "bonded": "C to 1 Al; O to 1 Al"}, "top": {"eV_against_the_top_on_the_structures_mesh": 0.0, "parting_O4–H5_Å": 1.29, "bonded": "C to 1 Al; O to 1 Al; H to 1 Al"}, "after": {"eV_against_the_top_on_the_structures_mesh": -0.75, "parting_O4–H5_Å": 2.41, "bonded": "C to 1 Al; O to 1 Al; H to 1 Ru"}}, "at_the_top": {"bonds_to_the_slab_Å": {"C1–Al(s)": [2.05], "O4–Al(s)": [1.9], "H5–Al(s)": [1.96]}, "own_bonds_Å": {"C1–H2": 1.1, "C1–H3": 1.1, "C1–O4": 1.48}, "bader_charge_e": -1.33, "bader_charges_e": {"C1": -0.22, "H2": -0.01, "H3": -0.02, "O4": -1.19, "H5": 0.1}, "work_function_eV": {"clean": 3.36, "with_it": 3.7}, "largest_move_of_a_slab_atom_Å": 0.25, "wavenumbers_cm-1": "1209i 152 226 267 415 481 605 838 1037 1126 1161 1219 1403 2918 2968", "structure_Å": "C1 0.00 0.00 2.09; H2 -0.02 -0.77 2.88; H3 0.43 0.92 2.53; O4 -1.41 0.29 1.75; H5 -1.57 -0.59 0.82; Al(s) 0.76 -0.44 0.24; Al(s) -1.74 1.24 0.15"}}, "run_times": ["a search for a fragment's poses with the learned potential PET-MAD (89 atoms): 168 s on 16 vCPUs (AMD EPYC).", "a search for a step's saddles with the learned potential PET-MAD (89 atoms): 1,036 s on 16 vCPUs (AMD EPYC).", "rev-vdW-DF2 search for a saddle and its ends in our DFT code, with the learned potential PET-MAD choosing the steps (89 atoms): 438 s on 16 vCPUs (AMD EPYC).", "rev-vdW-DF2 relaxation of a slab in our DFT code (84 atoms): 28 s on 16 vCPUs (AMD EPYC).", "rev-vdW-DF2 single point on a slab in our DFT code, with a search for lower electronic states, 3 runs (84 to 89 atoms): 19 to 266 s each on 16 vCPUs (AMD EPYC).", "r²SCAN+rVV10 single point on a slab in our DFT code, with a search for lower electronic states, 2 runs (84 to 89 atoms): 89 to 152 s each on 16 vCPUs (AMD EPYC).", "optB88-vdW single point on a slab in our DFT code, with a search for lower electronic states, 2 runs (84 to 89 atoms): 42 to 56 s each on 16 vCPUs (AMD EPYC).", "RPBE single point on a slab in our DFT code, with a search for lower electronic states, 2 runs (84 to 89 atoms): 21 to 46 s each on 16 vCPUs (AMD EPYC).", "searches for saddles and their ends with a learned potential, and not DFT (89 atoms): 33 s on one shared H100.", "rev-vdW-DF2 force constants of an adsorbate by finite differences in our DFT code (89 atoms): 632 s on 16 vCPUs (AMD EPYC)."]}